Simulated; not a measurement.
{"formula": "CdGa4As4Se", "space_group": "R3m", "property": "point defect", "of": {"defect": "Se on As's site", "site": ["As", "3a", 0, 0, 0.0513]}, "method": {"name": "HSE06 supercell at one k-point, with the atoms held where r²SCAN left them after a search in PBEsol, and corrected for its size", "program": "VASP 6.6.1, with our DFT code for the band gap and the permittivities, and pydefect 0.10.1 for the correction"}, "notes": ["Only the nearest neighbours are listed, so longer bonds may be left out.", "A shallow level's depth isn't the hybrid's own, since the model takes its mass and permittivity from the study in r²SCAN."], "caution": "Some of these results are doubtful; see the notes after them.", "structure": {"cell": {"a": 4.042, "c": 50.452}, "sites": [["Cd", "3a", 0, 0, 0], ["Ga", "3a", 0, 0, 0.1964], ["Ga", "3a", 0, 0, 0.4004], ["Ga", "3a", 0, 0, 0.5941], ["Ga", "3a", 0, 0, 0.7984], ["As", "3a", 0, 0, 0.0513], ["As", "3a", 0, 0, 0.2453], ["As", "3a", 0, 0, 0.4493], ["As", "3a", 0, 0, 0.8473], ["Se", "3a", 0, 0, 0.6422]], "relaxed_in": "r²SCAN", "starting_structure": "a calculated one from the Materials Project"}, "values": {"host_band_gap_eV": 1.11, "stable_charges": [1, 0], "transition_levels": [{"charges": "+1/0", "above_valence_band_eV": 1.11, "below_conduction_band_eV": 0.0, "kind": "shallow donor"}]}, "ground_state": {"method": "r²SCAN", "program": "our DFT code", "energy_above_hull_meV_per_atom": 24, "magnetic_order": "none"}, "notes_on_the_results": {"notes": ["Charges from +1 to −1 were calculated, in a supercell of 70 atoms whose images lie 10.7 Å apart. There, at one mean-value k-point, away from Γ, VASP relaxed 13 defect structures with PBEsol, and then, with r²SCAN, the best at each charge that the defect held. A relaxation stops, often at its first step in the second functional, once it is predicted to gain under 4 meV more in the first or 8 meV in the second, and that gain is counted. One that runs out of steps may have up to 50 meV left. The size correction (after Kumagai and Oba) uses a static permittivity of 13.3 to 13.4 by axis. Of three sites it is on the one that is lowest at a charge of +1, by 0.13 and 0.27 eV in PBEsol. Its other charges were started only there, and on another site its levels may differ. Of the four sites that As has, only three were calculated.", "VASP then ran HSE06 on two of the defect's structures and on the perfect cell, with the atoms held. Those are the states that were stable in r²SCAN or might become so, and the hybrid hasn't tested any other charge. The valence-band top is the perfect cell's highest level, moved by r²SCAN's step from its k-point to the true top, and the gap of 1.1 eV is HSE06's by our DFT code.", "As the Fermi level rises through the gap, the defect's charge goes from +1 to 0. (+1/0) is shallow: no deeper state of its electron was found, and a hydrogen-like model with a calculated band mass of 0.072 free-electron masses binds it by under 0.01 eV. No negative state was found to be stable in the gap.", "Counting from the valence-band top, the study from r²SCAN's energies, in the same gap, has (+1/0) shallow, under 0.01 eV from the conduction-band bottom by a hydrogen-like model.", "At a charge of +1, it has 3 Ga at 2.57 Å and 1 Cd at 2.69 Å, where As had 3 Ga at 2.47 Å and 1 Cd at 2.59 Å.", "In HSE06 some of the charge is in a band at a charge of 0, so that state is left out.", "At a charge of −1 the extra electrons spread widely from each of the search's usual starting structures that settled in PBEsol, whose conduction band lies too low. So four distorted starting structures were relaxed again at a k-point where that band lies 0.50 eV higher. The lowest structure that kept those electrons localised was relaxed in r²SCAN at the usual k-point, but gave no such state there. A DX centre isn't ruled out.", "These further numbers aren't settled. A state at a charge of 0 isn't counted, since some of the charge is in a band. If it is counted, then by HSE06's own states, at +1 and 0, (+1/0) lies 0.62 eV inside the conduction band. The energy of so spread an electron depends on the cell. At its one k-point, the perfect crystal's lowest empty level lies 0.87 eV above the conduction-band bottom, and the electron gains up to 0.08 eV by exchange with itself.", "The remaining notes are on the crystal's structure and ground state.", "At its size, the gap in r²SCAN is typically 20 to 40% too narrow, by our tests, and can be under half the real one."], "on_the_method": {"known_error": "This sort of defect wasn't checked systematically, but donors' levels deeper than 0.1 eV were 0.3 eV from measured ones on average, and anion vacancies' 0.5 eV."}}, "run_times": {"this_property": ["Our DFT code, r²SCAN single point (10 atoms, 49 k-points): 10 s on 4 vCPUs (AMD EPYC).", "Our DFT code, HSE06 single point with band energies (10 atoms, 100 k-points, bands at 1 k-point): 60 min on 16 vCPUs (AMD EPYC).", "Our DFT code, r²SCAN single point with band energies (10 atoms, 100 k-points, bands at 4 k-points): 12 s on 4 vCPUs (AMD EPYC).", "Our DFT code, r²SCAN DFPT Γ-point phonons, permittivity and Born charges with their ground state (10 atoms, 196 k-points, further k-points of its own for the field's response): 2.5 min on 16 vCPUs (AMD EPYC).", "pydefect, finite-size charge corrections, 14 runs: 2 to 3 s each on 4 vCPUs (AMD EPYC), summing to 29 s.", "Its runs, timed or not, include those on the perfect crystal, and the semilocal search for the defect's structures."]}}